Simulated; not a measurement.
{"formula": "Sr4SnO6", "space_group": "R-3c", "property": "large polarons", "method": {"name": "r²SCAN, by Fröhlich's model and Feynman's solution of it, from the band masses, the Born charges and the vibrations at Γ", "program": "dft", "known_error": "In our tests on six simple semiconductors and halides, the electrons' coupling lay within 20% of the value that follows from measurements in five (listed by Devreese, arXiv:cond-mat/0004497) and was half of it in CuCl (whose measured phonon we took from memory), and holes, edges of d or f bands and compounds of Pb, Bi or Po weren't tested."}, "notes": ["Spin–orbit coupling is left out. Where an edge is made of the levels of Sn, other than s levels, it can change that carrier's mass severalfold, and the other values change with the mass.", "Masses are in electron masses, at the polar phonons' energy from each band edge, and α is the Fröhlich coupling. The model leaves out short-range forces, which can trap a carrier whatever its α.", "Here k is in the reciprocal vectors of the cell that is given.", "The remaining notes are on the crystal's structure and ground state.", "The gap in r²SCAN is typically 20 to 30% too narrow, by our tests."], "values": {"electron_frohlich_coupling": 2.04, "electron_polaron_binding_meV": 115, "electron_polaron_mass_m_e": 0.54, "hole_frohlich_coupling": null, "hole_polaron_binding_meV": null, "hole_polaron_mass_m_e": null, "mean_longitudinal_polar_phonon_meV": 55}, "structure": {"cell": {"a": 9.895, "c": 12.044}, "sites": [["Sr", "6a", 0, 0, 0.25], ["Sr", "18e", 0.3597, 0, 0.25], ["Sn", "6b", 0, 0, 0], ["O", "36f", 0.0275, 0.1851, 0.3987]], "relaxed_in": "r²SCAN", "starting_structure": "a calculated one from the Alexandria database"}, "ground_state": {"method": "r²SCAN", "program": "dft", "energy_above_hull_meV_per_atom": 25, "magnetic_order": "none"}, "notes_on_the_results": {"notes": ["ε∞ is 3.63 and ε₀ is 15.1, and 1/ε∞ − 1/ε₀, as a mean over directions, is 0.210. The longitudinal polar modes that screen most lie between 27 and 69 meV.", "Electrons, at Γ: the conductivity mass is 0.37, and α uses ⟨√m⟩² = 0.37. Summed over the polar modes, α is 2.04, and with a mean phonon of 55 meV the length √(ħ/2mω) is 13.7 Å. The polaron is bound by 115 meV, and its mass is 0.54.", "Holes, at the zone-boundary point k = (0, 1, 0.5): the conductivity mass is 4.6, and α uses ⟨√m⟩² = 7.9, over 2 bands. Summed over the polar modes, α is 9.39, and with a mean phonon of 55 meV the length √(ħ/2mω) is 3.0 Å. The polaron is bound by 677 meV, and its mass is 510. The bands' mixing, which is left out, would make the polaron heavier. By direction and band, the masses run from about 2.8 to 18 or more, so one mass stands for them only roughly. The polaron's binding and mass are unsure, since so strongly coupled a carrier may well trap itself and hop, which a large polaron's model doesn't describe. None of these numbers for the holes counts as a value, since in r²SCAN another valley at the zone-boundary point k = (0.5, 0.5, 0), or a flat stretch of the band, lies within 0.05 eV of their edge, and the model leaves that out."]}, "run_times": {"this_property": ["r²SCAN DFPT Γ-point phonons, permittivity and Born charges with their ground state (22 atoms, 32 k-points, further k-points of its own for the field's response): 44 s on 16 vCPUs (AMD EPYC).", "r²SCAN single point with band energies, 2 runs (22 atoms, 32 k-points, bands at 56 k-points): 10 to 13 s each on 16 vCPUs (AMD EPYC).", "r²SCAN single point with band energies, 3 runs (22 atoms, 32 k-points): from 12 s to 21 s (both of those: bands at 23 k-points) on 4 vCPUs (AMD EPYC), summing to 46 s.", "Together these used 21 vCPU-minutes."]}}